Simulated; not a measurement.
{"formula": "CsTiON", "space_group": "Pca2_1", "property": "refractive index and optical absorption", "method": {"name": "r²SCAN by independent particles, moved to HSE06's gap, without excitons, local fields, phonons or spin–orbit coupling", "program": "dft", "known_error": "In our tests on 54 crystals with direct gaps over 1.2 eV, it missed the refractive index measured below the gap by 3% on average, while Abbe numbers were about a quarter too high, and absorption near the edge was often only half the measured."}, "notes": ["The onsets share the error of HSE06's gap. In our tests on 25 oxides of early transition metals to which it gave 2 to 4 eV, HSE06 missed the measured gap, mostly an edge of absorption, by 0.4 eV on average, and was usually too wide.", "Coordinates of k are in the reciprocal axes of the conventional cell.", "The remaining notes are on the crystal's structure and ground state.", "The gap in r²SCAN is typically 20 to 30% too narrow, by our tests."], "caution": "Some of these results are doubtful; see the notes after them.", "values": {"refractive_index_at_long_wavelengths": 2.08, "electronic_permittivity": 4.32, "refractive_index_at_589_nm": 2.15, "refractive_index_at_589_nm_by_polarisation": {"along a": 2.14, "along b": 2.13, "along c": 2.18}, "birefringence_at_long_wavelengths": 0.034, "birefringence_at_589_nm": 0.053, "abbe_number": 20, "onset_of_direct_absorption_at_1_per_μm_eV": 4.04, "onset_above_band_gap_eV": 0.43, "onset_of_direct_absorption_at_10_per_μm_eV": 4.39, "direct_absorption_at_589_nm_per_μm": 0, "efficiency_of_an_ideal_solar_cell_0.5_μm_thick_by_direct_absorption_percent": 0.1}, "structure": {"cell": {"a": 6.145, "b": 8.834, "c": 5.65}, "sites": [["Cs", "4a", 0.0449, 0.1504, 0], ["Ti", "4a", 0.0959, 0.5788, 0.0151], ["O", "4a", 0.0562, 0.776, 0.9996], ["N", "4a", 0.1387, 0.5251, 0.3478]], "relaxed_in": "r²SCAN", "starting_structure": "a calculated one from the Open Quantum Materials Database"}, "ground_state": {"method": "r²SCAN", "program": "dft", "energy_above_hull_meV_per_atom": 11, "magnetic_order": "none"}, "notes_on_the_results": {"notes": ["Every transition is moved up by 0.84 eV, which makes the least direct gap 3.71 eV, as in HSE06. The band gap in HSE06 is 3.61 eV, and without phonons nothing is absorbed between the two.", "The transition across r²SCAN's least direct gap, at a point near k = (0.18, 0, 0), is weak: its Kane energy 2|p|²/m is 0.01 eV, as a mean over polarisations (0.00 along a, 0.04 along b and 0.00 along c). The first transition at that point whose mean Kane energy is 1 eV or more lies 0.80 eV higher.", "Direct absorption that is under 1 per μm, but can still matter in a thick piece, begins at the least direct gap of 3.71 eV.", "Some polarisation reaches 1 per μm at 3.74 eV, but from 3.84 to 4.02 eV none does, and only at 4.11 eV do they all. By axis, it is first reached at 4.02 eV along a, 3.74 eV along b and 4.07 eV along c. In between, the strongest absorption falls back to 0.60 per μm, at 3.92 eV.", "Up to 11 eV, the mean ε₂, smoothed by 0.1 eV, has peaks of 4.1 at 4.7 eV, 5.5 at 5.4 eV and 5.5 at 7.4 eV.", "A weaker band lies below the main absorption, and the onset at 1 per μm may be either's."]}, "run_times": {"this_property": ["HSE06 single point with band energies (16 atoms, 32 k-points, bands at 2 k-points): 50 s on 16 vCPUs (Intel Xeon).", "r²SCAN single point with independent-particle optics (16 atoms, 72 k-points, 36-point k-mesh for the optics, 144 bands, k·p interpolation between the k-points): 50 s on 4 vCPUs (AMD EPYC).", "r²SCAN single point with independent-particle optics (16 atoms, 72 k-points, 1 k-point for the optics, 49 empty bands): 27 s on 4 vCPUs (AMD EPYC).", "Together these used 18 vCPU-minutes."]}}